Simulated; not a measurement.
{"formula": "Cu5Zn7In", "space_group": "Imm2", "property": "orbital make-up of the electronic states", "method": {"name": "r²SCAN, with Löwdin's projections of the states", "program": "our DFT code", "known_error": "In our tests on 61 crystals, our DFT code and VASP agreed within 0.05 eV on a centre and 1 point on a share nine times in ten, but another choice of orbitals often changes a share by 10 to 60% of itself, and typically moves a centre by 0.1 eV, or by 0.3 for an early metal's d and 0.7 for a metal's p."}, "notes": ["Our DFT code projects the states on free atoms' orbitals, made orthogonal by Löwdin's method, and our own script averages over energy, so counts and shares are approximate.", "A shell's centre is the mean energy of the middle 80% of its filled states, over all its element's atoms, and its marks are the means around their 10% and 90% points. Its count includes its share of the bonds, so a formally empty shell has one too.", "In our tests against measurement (in arXiv:1505.05245 and arXiv:2007.11150), r²SCAN put the d states of Zn and Cd 1.6 to 3.2 eV too high.", "Energies are from the Fermi level, and states are counted down to −12 eV, or −17 for Zn 3d, In 5s and In 5p. A shell may have gaps between its marks, so its centre is a mean and needn't be a level. Weight in a distant band can pull a mark far out, and the centre too.", "Densities of states are of both spins, and are converged to about 5%, except beside narrow peaks and in dips. Those at the Fermi level are averaged over about 0.1 eV, so beside a steep edge they take in its tail.", "These states are calculated without spin–orbit coupling, which would split In 5p."], "caution": "Some of these results are doubtful; see the notes after them.", "structure": {"cell": {"a": 4.92, "b": 8.566, "c": 8.534}, "sites": [["Cu", "2a", 0, 0, 0], ["Cu", "8e", 0.2487, 0.2496, 0.4765], ["Zn", "2a", 0, 0, 0.4514], ["Zn", "2b", 0, 0.5, 0.0693], ["Zn", "2b", 0, 0.5, 0.3778], ["Zn", "4d", 0, 0.1517, 0.7319], ["Zn", "4d", 0, 0.2124, 0.2238], ["In", "2b", 0, 0.5, 0.7139]], "relaxed_in": "r²SCAN", "starting_structure": "a calculated one from the Alexandria database"}, "values": {"filled_shells": {"Cu 3d": {"electrons_per_atom": 9.8, "centre_eV": -3.57, "lower_mark_eV": -4.8, "upper_mark_eV": -2.6}, "Zn 3d": {"electrons_per_atom": 10.0, "centre_eV": -7.92, "lower_mark_eV": -8.4, "upper_mark_eV": -7.4}, "In 5s": {"electrons_per_atom": 1.5, "centre_eV": -5.83, "lower_mark_eV": -9.2, "upper_mark_eV": -1.8}, "In 5p": {"electrons_per_atom": 3.2, "centre_eV": -3.67, "lower_mark_eV": -8.0, "upper_mark_eV": -0.8}}, "states_at_the_fermi_level_per_eV_per_atom": 0.16, "mean_states_per_eV_per_atom_in_ranges_from_the_fermi_level": {"−1.5 to 0 eV": 0.27, "−0.3 to 0 eV": 0.17, "0 to 0.3 eV": 0.18, "0 to 1.5 eV": 0.3}, "shares_at_the_fermi_level_percent": {"Cu 3d": 10, "In 5p": 9, "In 5s": 4, "Zn 3d": 1, "the rest": 74}, "states_at_the_fermi_level_per_eV_per_atom_of_its_element": {"Cu 3d": 0.043, "Zn 3d": 0.004, "In 5s": 0.091, "In 5p": 0.19}}, "ground_state": {"method": "r²SCAN", "program": "our DFT code", "energy_above_hull_meV_per_atom": 67, "magnetic_order": "none"}, "notes_on_the_results": {"notes": ["Within 1.5 eV of the Fermi level the density of states, per eV and atom and averaged over about 0.1 eV, is highest (0.38) at −1.20 eV. Within 1.5 eV of the Fermi level it is lowest (0.16) at the Fermi level.", "The rest of the states lies in shells that aren't named, such as most elements' outer s, or in no orbital, as between the atoms. At the Fermi level it is so large that the named shells are a poor description. Most metals' empty p shells aren't projected on, so their neighbours' counts and shares take in part of that weight."]}, "run_times": {"this_property": ["Our DFT code, r²SCAN single point with density of states (13 atoms, 8×8×8 k-mesh, 16×16×16 k-mesh for the density of states): 4.0 min on 16 vCPUs (Intel Xeon)."]}}